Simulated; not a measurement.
{"formula": "YRe2", "space_group": "P6_3/mmc", "property": "optical response and colour of a metal", "method": {"name": "r²SCAN", "program": "dft", "known_error": "In our tests on 21 metals, its reflectance near 633 nm missed the measured one by 4 percentage points in the median, but by 19 to 28 in copper, TiN and AuAl₂, and in an earlier test by 38 in VN."}, "notes": ["The spectrum is that of independent particles, without local fields or spin–orbit coupling. The free electrons' damping isn't calculated, but taken as 0.1 eV. The transitions between bands are smeared by 0.1 eV, and their lifetimes, which would smooth peaks and dips, are left out.", "A reflectance is a flat surface's at normal incidence, and the colour is that of its mirror reflection in daylight. They and ε are means over polarisations. The film is free-standing and has that mean ε, and the sunlight is AM1.5G. The sphere is far smaller than the wavelength, and a value for a range is a mean over photon energy.", "The lowest plasmon is taken as the first energy at which ε₁ rises through zero with an ε₂ under 2, or under 5 if that zero is sharp. The strongest peak of energy loss can lie far higher. Over 8 eV ε₁ often grazes zero, so the plasmon can be many eV wide, and another zero could have counted. Its energy hasn't been tested against measurement."], "values": {"unscreened_plasma_energy_of_free_electrons_eV": 4.04, "least_unscreened_plasma_energy_over_polarisations_eV": 3.83, "polarisation_of_plasmon_and_onset": "along c", "lowest_plasmon_eV": 9.78, "interband_onset_eV": null, "reflectance_percent": {"450 nm": 55, "550 nm": 60, "633 nm": 66, "650 nm": 66}, "permittivity_at_633_nm": {"ε1": -8.4, "ε2": 28}, "interband_ε2": {"0.5 eV": 69, "0.75 eV": 72, "1 eV": 49, "1.25 eV": 49, "1.5 eV": 40, "2 eV": 26, "3 eV": 17, "5 eV": 11}, "plasmonic_quality_−ε1/ε2_at_633_nm": 0.3, "colour_CIELAB": {"L*": 82, "a*": 1, "b*": 5, "C*": 5}, "sunlight_absorbed_by_an_opaque_piece_percent": 36, "daylight_through_a_10_nm_film_percent": 18, "width_of_hyperbolic_range_eV": 0.0, "absorption_of_a_small_sphere_in_water_um2_per_um3": {"400 to 700 nm": 13, "700 to 1350 nm": 3.3}, "mean_interband_ε2_from_800_to_2500_nm": 56}, "structure": {"cell": {"a": 5.402, "c": 8.816}, "sites": [["Y", "4f", "1/3", "2/3", 0.0619], ["Re", "2a", 0, 0, 0], ["Re", "6h", 0.8293, 0.6586, 0.25]], "relaxed_in": "r²SCAN", "starting_structure": "a calculated one from the Materials Project"}, "ground_state": {"method": "r²SCAN", "program": "dft", "energy_above_hull_meV_per_atom": 0, "magnetic_order": "none"}, "notes_on_the_results": {"notes": ["The DFT code found the electrons' ground state again for the spectrum, with its own PAW datasets, at the structure that an earlier build had relaxed. The spectrum's ε₁ includes, at each photon energy, the part from the empty bands above those that are summed, and from the atoms' cores where their datasets allow that.", "The free electrons' plasma energy is 4.04 eV (3.8 across c and 4.4 along c). The plasmon is given for light polarised along c, where the crystal conducts best. That polarisation's ε₁ first rises through zero at 0.89 eV, but with an ε₂ of 57 that is too damped to count as a plasmon. The lowest zero that is sharp, or has little loss, is the plasmon at 9.78 eV.", "For light polarised along c, the ε₂ of the transitions between bands is already over 1 at 0.3 eV, the lowest energy that is looked at, so no onset is given. A clear window, in which it stays under 1 just above the plasmon, is looked for only where the plasmon lies under 5 eV.", "At 633 nm, depending on the polarisation, it reflects 64% across c and 69% along c, a contrast of 5 points.", "The absorption of a small sphere of it in water has no strong, clear peak between 0.5 and 5 eV, but rises to 49 μm² per μm³ by 5 eV. The sphere's plasmon needs ε₁ near −3.5 and a small ε₂.", "From 3.88 eV to 4.42 eV, ε₁ is negative for one polarisation and positive for another, and that is the widest of several such stretches. But to count as hyperbolic it has to be larger in size than ε₂ in both, and no such range is 0.05 eV wide. Within that stretch it comes nearest at 4.16 eV, where ε is −2.6 + 13i across c and 1.5 + 11i along c."]}, "run_times": {"this_property": ["r²SCAN single point with independent-particle optics (12 atoms, 320 k-points, 128 empty bands, k·p interpolation between the k-points): 41 s on 16 vCPUs (Intel Xeon)."]}}